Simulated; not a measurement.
{"formula": "SrRuPdGe2", "space_group": "I-4m2", "property": "orbital make-up of the electronic states", "method": {"name": "r²SCAN, with Löwdin's projections of the states", "program": "our DFT code", "known_error": "In our tests on 61 crystals, our DFT code and VASP agreed within 0.05 eV on a centre and 1 point on a share nine times in ten, but another choice of orbitals often changes a share by 10 to 60% of itself, and typically moves a centre by 0.1 eV, or by 0.3 for an early metal's d and 0.7 for a metal's p."}, "notes": ["Our DFT code projects the states on free atoms' orbitals, made orthogonal by Löwdin's method, and our own script averages over energy, so counts and shares are approximate.", "A shell's centre is the mean energy of the middle 80% of its filled states, over all its element's atoms, and its marks are the means around their 10% and 90% points. Its count includes its share of the bonds, so a formally empty shell has one too.", "Energies are from the Fermi level, and states are counted down to −12 eV, or −17 for Ge 4s and Ge 4p. A shell may have gaps between its marks, so its centre is a mean and needn't be a level. Weight in a distant band can pull a mark far out, and the centre too.", "Densities of states are of both spins, and are converged to about 5%, except beside narrow peaks and in dips. Those at the Fermi level are averaged over about 0.1 eV, so beside a steep edge they take in its tail.", "The rest of the states lies in shells that aren't named, such as most elements' outer s, or in no orbital, as between the atoms. Most metals' empty p shells aren't projected on, so their neighbours' counts and shares take in part of that weight.", "The empty d shell of Sr is projected on for the shares, and not for the counts.", "The d shell of Sr is wide enough to take in part of the neighbours' states, so its weight at the Fermi level can be too high."], "structure": {"cell": {"a": 4.205, "c": 10.963}, "sites": [["Sr", "2a", 0, 0, 0], ["Ru", "2c", 0, 0.5, 0.25], ["Pd", "2d", 0, 0.5, 0.75], ["Ge", "4e", 0, 0, 0.3684]], "relaxed_in": "r²SCAN", "starting_structure": "a calculated one from the Alexandria database"}, "values": {"filled_shells": {"Ru 4d": {"electrons_per_atom": 7.6, "centre_eV": -2.36, "lower_mark_eV": -4.8, "upper_mark_eV": -0.8}, "Pd 4d": {"electrons_per_atom": 9.3, "centre_eV": -4.05, "lower_mark_eV": -5.4, "upper_mark_eV": -2.3}, "Ge 4s": {"electrons_per_atom": 1.5, "centre_eV": -9.05, "lower_mark_eV": -10.3, "upper_mark_eV": -3.5}, "Ge 4p": {"electrons_per_atom": 3.0, "centre_eV": -3.36, "lower_mark_eV": -5.5, "upper_mark_eV": -1.0}}, "states_at_the_fermi_level_per_eV_per_atom": 0.29, "mean_states_per_eV_per_atom_in_ranges_from_the_fermi_level": {"−1.5 to 0 eV": 0.51, "−0.3 to 0 eV": 0.29, "0 to 0.3 eV": 0.34, "0 to 1.5 eV": 0.55}, "shares_at_the_fermi_level_percent": {"Ru 4d": 35, "Ge 4p": 28, "Sr 4d": 15, "Pd 4d": 9, "Ge 4s": 5, "the rest": 9}, "states_at_the_fermi_level_per_eV_per_atom_of_its_element": {"Sr 4d": 0.22, "Ru 4d": 0.51, "Pd 4d": 0.13, "Ge 4s": 0.034, "Ge 4p": 0.21}}, "ground_state": {"method": "r²SCAN", "program": "our DFT code", "energy_above_hull_meV_per_atom": 0, "magnetic_order": "none"}, "notes_on_the_results": {"notes": ["Within 1.5 eV of the Fermi level the density of states, per eV and atom and averaged over about 0.1 eV, is highest (1.17) at −1.45 eV. It stays above half of that from −1.68 to −1.27 eV, which reaches beyond those 1.5 eV. Within 1.5 eV of the Fermi level it is lowest (0.28) at −0.10 eV."]}, "run_times": {"this_property": ["Our DFT code, r²SCAN single point with density of states, 2 runs (5 atoms, 9×9×9 k-mesh, 17×17×17 k-mesh for the density of states): 63 s each on 4 vCPUs (AMD EPYC).", "Of these, the runs added for the analysis of the shells (methods run: r²SCAN) used 4.2 vCPU-minutes.", "Of these, the runs added for the analysis of the Fermi level (methods run: r²SCAN) used 4.2 vCPU-minutes.", "A calculation may also rest on runs that weren't added for it."]}}